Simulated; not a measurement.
{"formula": "AgRuH2Cl8", "space_group": "P-1", "property": "Mössbauer parameters", "of": {"nucleus": "99Ru"}, "method": {"name": "r²SCAN+rVV10", "program": "dft", "known_error": "In our tests its isomer shifts missed 11 measured ones by 0.06 mm/s on average, of a range of 1.9."}, "notes": ["The parameters are for atoms at rest. Velocities are for the γ ray of 89.4 keV. The coupling is eQVzz, for the excited level's tabulated quadrupole moment Q of +231 mb (Stone, IAEA, INDC(NDS)-0833, 2021).", "The hyperfine field rests on the calculated magnetic order, leaves out its orbital and dipolar parts, which can be as large, and isn't given as a value. In our tests on two oxides, with parallel spins, it was 0.9 and 2.9 times the measured one.", "The isomer shift is against Ru metal, from the density at the nucleus by a straight line that is fitted to the measured shifts of 11 sites. Four of those are complex ions, which we calculated in salts of our own choice. We haven't compared this nucleus's calculated couplings with measured ones.", "The gradients are those of the magnetic state, whose order, uneven filling of the orbitals or slight distortion can give a site a gradient or an asymmetry that the structure's symmetry forbids.", "The gradient at Ru depends on how its open d shell is filled, which spin–orbit coupling, left out here, can change. In our tests on four salts of Fe with nearly degenerate d orbitals, the splittings were mostly 1.6 to 3 times too large.", "The remaining notes are on the crystal's structure and ground state.", "Without a U, the gap in r²SCAN+rVV10 of a compound with moments on an open d shell can be several times too narrow.", "r²SCAN+rVV10 can choose the wrong magnetic order, or give one to a crystal that really has none."], "caution": "The crystal's structure or ground state is in some doubt; see the notes after the results.", "structure": {"cell": {"a": 5.773, "b": 6.067, "c": 7.564, "alpha": 90.17, "beta": 89.15, "gamma": 85.74}, "sites": [["Ag", "1a", 0, 0, 0], ["Ru", "1b", 0, 0, 0.5], ["H", "2i", 0.2606, 0.3242, 0.2006], ["Cl", "2i", 0.231, 0.8161, 0.2851], ["Cl", "2i", 0.2369, 0.8423, 0.7161], ["Cl", "2i", 0.2284, 0.2949, 0.4832], ["Cl", "2i", 0.2738, 0.3193, 0.0262]], "relaxed_in": "r²SCAN+rVV10", "starting_structure": "a calculated one from the Alexandria database"}, "values": {"sites": {"Ru": {"isomer_shift_mm_per_s": -0.22, "quadrupole_coupling_mm_per_s": 0.27, "Vzz_1e21_V_per_m2": 3.48, "asymmetry": 0.42, "Vzz_axis": "towards a neighbouring Cl", "contact_hyperfine_field_T": null}}}, "ground_state": {"method": "r²SCAN+rVV10", "program": "dft", "energy_above_hull_meV_per_atom": 11, "magnetic_order": "antiferromagnetic"}, "notes_on_the_results": {"notes": ["At Ru the calculation gives a contact hyperfine field of size 37.2 T.", "By Löwdin's projections, Ru's d orbitals hold 6.45 electrons, and dxy + dx²−y² − (dxz + dyz)/2 − dz² is +0.14, with z along the axis of Vzz. These counts move charge from anions to cations, so they compare only between sites with like neighbours, and to about 0.03 electron. A positive imbalance makes Vzz more positive, but uneven p orbitals, which aren't counted, often outweigh it.", "The remaining notes are on the crystal's structure and ground state.", "The ground state leaves out spin–orbit coupling, which is strong on Ru, and can change or remove the moments, and with them the order and any gap."]}, "run_times": {"this_property": ["r²SCAN+rVV10 single point with electric field gradients (24 atoms, 180 k-points, spin-polarised): 2.2 min on 16 vCPUs (Intel Xeon).", "r²SCAN+rVV10 single point (24 atoms, 180 k-points, spin-polarised): 1.7 min on 16 vCPUs (Intel Xeon).", "Together these used 62 vCPU-minutes."]}}